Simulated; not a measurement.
{"formula": "Sr2CeMnO6", "space_group": "P2_1/c", "property": "effective masses", "method": {"name": "r²SCAN+U without spin–orbit coupling or phonons, as the bare bands' conductivity masses, averaged over each edge's carriers at 300 K", "program": "The DFT code and BoltzTraP2 26.3.1"}, "notes": ["A carrier's mass is the harmonic mean over directions.", "The distance to the next band is the least at one k-point, among the states within 0.1 eV of the edge.", "The moments are held in their order, which a real crystal may have lost at 300 K. Another order, even of nearly the same energy, can halve or double a heavy mass.", "These masses can depend strongly on the U, and with the same U two codes differed by a quarter in one of our tests. Real carriers in such a crystal may hop as small polarons, which are left out.", "Coordinates of k are in the reciprocal axes of the conventional cell.", "The remaining notes are on the crystal's structure and ground state.", "In our tests on oxides, the gap in r²SCAN with a U missed measured ones by 0.5 eV on average, and was about as often too wide as too narrow.", "r²SCAN+U can choose the wrong magnetic order, or give one to a crystal that really has none."], "caution": "Some of these results are doubtful; see the notes after them.", "structure": {"cell": {"a": 5.761, "b": 5.744, "c": 9.921, "beta": 125.07}, "sites": [["Sr", "4e", 0.258, 0.0241, 0.7519], ["Ce", "2a", 0, 0, 0], ["Mn", "2d", 0.5, 0, 0.5], ["O", "4e", 0.2046, 0.0108, 0.2687], ["O", "4e", 0.2766, 0.7059, 0.0341], ["O", "4e", 0.3311, 0.2393, 0.034]], "relaxed_in": "r²SCAN+U (U = 1 eV on Ce and 1.7 eV on Mn)", "starting_structure": "a calculated one from the Alexandria database"}, "values": {"electron_mass_mₑ": 11, "electron_masses_by_direction_mₑ": {"along b": 6.4, "at 5° from a": 15, "at 5° from the normal to the ab plane": 23}, "electron_density_of_states_mass_mₑ": 11, "effective_density_of_conduction_states_at_300_K_per_cm3": 8.8e+20, "conduction_bottom_at": "zone-boundary point k = (0.5, 0, 0)", "distance_to_the_next_conduction_band_of_its_spin_eV": 0.0, "hole_mass_mₑ": 5.4, "hole_masses_by_direction_mₑ": {"at 3° from the normal to the ab plane": 5.1, "along b": 5.3, "at 3° from a": 5.8}, "hole_density_of_states_mass_mₑ": 12, "effective_density_of_valence_states_at_300_K_per_cm3": 1.1e+21, "valence_top_at": "Γ", "distance_to_the_next_valence_band_of_its_spin_eV": 0.0}, "ground_state": {"method": "r²SCAN+U", "program": "dft", "energy_above_hull_meV_per_atom": 47, "magnetic_order": "antiferromagnetic"}, "notes_on_the_results": {"notes": ["HSE06 puts the conduction bottom at Γ, so the electrons' masses may differ from these.", "The conduction band may be cerium's 4f, which r²SCAN misplaces."], "on_the_method": {"known_error": "We have no test on magnets or on bands as narrow as its electrons' and holes', whose masses depend strongly on the functional and the U, and whose real carriers often hop as small polarons."}}, "run_times": {"this_property": ["r²SCAN+U single point with band energies, 6 runs (20 atoms, 150 k-points, spin-polarised): from 51 s (bands at 1 k-point) to 1.8 min (bands at 303 k-points) on 16 vCPUs (AMD EPYC), summing to 7.6 min.", "BoltzTraP2, band interpolation and Boltzmann transport (20 atoms, 38 bands, 632 irreducible k-points): 19 s on 4 vCPUs (AMD EPYC).", "Together these used 2.1 vCPU-hours."]}}